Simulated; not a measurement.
{"material": "amorphous SiO₂/largely crystalline HfO₂ with an oxide layer of Al, at 3.6×10¹⁴ cations/cm²", "family": "thinner and thicker dipole layers between amorphous silica and largely crystalline hafnia", "design": {"dopant": "Al", "codopant": null, "share": 50, "cations": 4}, "added_cations_1e14_per_cm2": {"Al": 3.63}, "method": "Learned potentials made this structure. NEP89 quenched the two films, and PET-MAD relaxed them, and then, with every mass set to 25 u, melted the middle of the stack at 5000 K, held it at 3200 K for 4.5 ps, cooled it to 1400 K in 9 ps and then to 100 K, and relaxed it. r²SCAN at 500 eV (PAW, Γ point, dipole correction) then relaxed it for up to 12 steps, towards 0.12 eV/Å. Atoms tagged 0 stayed where the potentials put them, and those tagged 2 moved as one body. The undoped stacks' and crystalline oxides' values were calculated beforehand in the DFT code, with the same PAW files. A threshold shift is the vacuum step of a blank, which is the same stack with a layer of HfO₂, less this stack's. The blank's layer has as many cations as this one. What HSE06 adds to the blank is taken from a blank with eight. No cell was tested for whether bonds still join the silica to the hafnia.", "check_against_measurements": "At this dose the method failed its check. With La, Al and Y, mean shifts from the blank were 0.165 V off, where predicting no shift gives 0.166, though the three came out in the measured order. From the stack with no layer, which wasn't the check's zero, they were 0.05 V off. The measured values were interpolated or scaled from other doses, and the other elements and quantities are unchecked at this one. Measured with Al alone, in other stacks: +40 mV for each 10¹⁴/cm² (Suarez-Segovia et al., IEEE Electron Device Letters), and +0.12 V for 0.56 nm of its oxide (Zheng et al., IEEE Transactions on Electron Devices, 2022).", "limits": "There is no silicon channel, gate metal or fixed charge, and the layer was put at the interface by hand. The potentials have no explicit long-range electrostatics. PET-MAD's energies favour large dipoles more than r²SCAN's do, so it probably exaggerates differences between layers. The slab's free faces can set its gap. The melt's height is fixed by an assumed volume for each oxide, which the added thickness mostly repeats.", "note": "This is one small glass. Its step scatters from glass to glass by 0.6 to 1.2 V, depending on the layer, so only the mean of many is a prediction. A state's shares are as the DFT code divides it among the atoms, and another division would give other shares.", "zero_of_the_shifts": "The blank only adds HfO₂ to HfO₂, which should shift nothing, yet its vacuum step lies 0.21 ± 0.05 V from that of the stack with no layer, for an unknown cause. So the zero of these shifts is unsure by about that much, and those from the blank were mostly more negative than the measured ones.", "threshold_shift_of_all_cells_V": {"mean": 0.254, "standard_error": 0.081, "cells": 128, "mean_from_the_stack_with_no_layer": 0.468}, "r2SCAN": {"vacuum_step_hafnia_less_silica_eV": -1.728, "slab_gap_eV": 3.925, "highest_filled_state_shares": {"Si": 0.0, "O": 0.96, "Hf": 0.01, "Al": 0.03}, "lowest_empty_state_shares": {"Si": 0.0, "O": 0.4, "Hf": 0.6, "Al": 0.0}, "threshold_shift_V": 0.072, "largest_force_left_eV_per_angstrom": 0.106, "dopants": {"Al": {"effective_coordination_number": 4.39, "oxygen_bond_angstrom": 1.832, "share_of_its_oxygens_on_Si": 0.07, "share_of_its_oxygens_on_Hf": 0.93}}, "Si_O_Si_bridges": 45, "oxygens_on_one_Si": 6, "O_O_bonds": 0}, "structure_from_the_learned_potentials": {"cell_angstrom": [10.5, 10.5, 27.0], "elements": "Si O O Si O O Si O O O O O O O O O O O Si Si O Si O O O O Si Si O O Si O O Si Si O Si O Si Si O O O O Si Si O O O O O O O Si Si O O O Si Si Si O O Si O O O Si O O O Si O O O O Hf O O O O Hf O O O O Hf O O O O O O Hf O Hf O O Hf O O O O Hf Hf Hf Hf Hf O Hf Hf Hf Hf O Hf Hf Hf O Hf O O O O Hf O Hf O O O O O O O O O O Hf O O Hf O Hf O O O O O Al Al O O Al O Al", "tags": "0010011010001101100100001001101110110010011110000110110111001001011101011112112111121122221212222122122211212111212211221112211122121222112221121111111111", "positions_angstrom": [[9.808, 4.388, 5.86], [6.827, 3.411, 7.654], [9.524, 6.683, 11.841], [0.954, 9.727, 6.307], [6.502, 7.398, 5.311], [4.74, 6.589, 9.881], [2.964, 4.473, 8.97], [2.878, 5.903, 8.216], [8.453, 7.626, 9.643], [0.759, 0.532, 5.322], [5.803, 4.938, 5.863], [9.678, 7.114, 7.315], [5.087, 4.95, 12.191], [5.778, 1.619, 9.313], [9.866, 4.404, 7.474], [3.314, 8.522, 9.048], [8.23, 8.421, 14.95], [4.779, 7.23, 7.148], [6.358, 0.833, 6.295], [8.538, 0.268, 10.922], [8.28, 4.0, 5.466], [10.03, 7.358, 5.752], [0.396, 3.266, 5.367], [7.738, 0.859, 7.194], [6.394, 3.888, 10.305], [0.888, 8.255, 5.626], [6.811, 3.658, 6.057], [8.646, 7.871, 11.227], [1.977, 9.829, 11.032], [4.859, 0.7, 7.011], [0.094, 4.079, 8.922], [1.087, 5.207, 16.337], [5.217, 2.117, 11.779], [3.263, 0.778, 7.446], [5.817, 3.194, 8.92], [3.058, 4.786, 10.576], [3.914, 7.117, 8.491], [10.159, 9.804, 7.329], [5.579, 0.891, 10.758], [6.037, 6.415, 6.506], [4.265, 3.652, 8.472], [1.327, 5.775, 12.582], [6.961, 0.115, 11.08], [1.633, 3.683, 8.606], [4.135, 5.839, 11.2], [0.844, 1.93, 6.172], [7.196, 6.24, 7.665], [6.655, 10.052, 5.314], [10.175, 5.834, 5.185], [0.914, 1.723, 12.092], [0.183, 5.347, 9.984], [2.39, 1.992, 6.735], [9.281, 9.406, 11.467], [3.159, 9.879, 9.991], [7.415, 8.677, 5.708], [7.29, 7.932, 12.049], [10.041, 2.885, 9.885], [3.079, 0.716, 9.037], [9.21, 0.554, 7.841], [8.287, 7.394, 8.083], [10.193, 2.562, 11.496], [6.299, 2.237, 5.45], [8.869, 8.301, 5.064], [2.039, 7.148, 13.107], [10.222, 1.77, 7.372], [10.005, 4.029, 12.188], [9.723, 0.081, 18.371], [5.972, 3.574, 11.891], [7.6, 8.695, 7.351], [9.008, 0.427, 9.408], [2.43, 9.941, 6.975], [0.035, 5.458, 11.623], [6.202, 5.604, 18.201], [6.325, 0.206, 18.265], [4.776, 7.816, 16.307], [6.255, 8.963, 21.925], [4.707, 6.664, 14.548], [4.592, 10.386, 16.213], [2.757, 8.966, 21.927], [8.934, 2.6, 15.114], [7.134, 8.134, 17.437], [1.166, 10.309, 12.848], [6.936, 3.43, 13.173], [4.502, 6.56, 19.922], [9.793, 5.345, 18.279], [8.92, 1.561, 11.826], [4.5, 2.562, 21.498], [9.753, 6.524, 21.883], [1.004, 9.285, 20.113], [2.753, 3.711, 21.936], [3.808, 5.4, 16.089], [6.251, 1.269, 21.869], [1.331, 2.737, 16.652], [2.754, 10.4, 20.393], [0.996, 1.314, 19.913], [6.256, 10.4, 20.396], [4.499, 1.31, 19.913], [1.001, 8.301, 12.883], [9.755, 10.404, 20.399], [9.755, 8.968, 21.931], [9.62, 2.559, 17.917], [4.504, 9.283, 20.107], [8.004, 1.313, 19.917], [4.505, 7.816, 21.503], [0.896, 1.041, 17.749], [8.031, 1.291, 17.814], [1.001, 2.562, 21.503], [10.038, 3.866, 16.53], [6.248, 3.711, 21.926], [0.934, 6.671, 17.749], [8.022, 6.437, 17.706], [7.074, 3.712, 15.171], [8.006, 7.816, 21.504], [2.573, 7.801, 17.538], [6.252, 5.151, 20.402], [2.752, 5.152, 20.409], [4.324, 6.452, 17.731], [8.326, 4.976, 16.201], [1.004, 7.818, 21.508], [9.752, 1.272, 21.874], [6.099, 5.388, 14.883], [2.783, 0.339, 18.174], [6.625, 2.382, 16.705], [9.754, 5.154, 20.41], [8.007, 6.562, 19.921], [2.86, 9.261, 15.92], [0.929, 9.92, 16.447], [7.177, 0.098, 13.991], [8.004, 4.036, 20.116], [8.008, 9.285, 20.111], [2.69, 5.245, 18.327], [2.754, 6.523, 21.88], [4.547, 10.168, 10.798], [2.75, 1.269, 21.864], [1.003, 4.038, 20.121], [6.257, 6.521, 21.874], [6.462, 9.265, 16.003], [8.383, 0.054, 16.249], [4.499, 4.034, 20.111], [8.002, 2.565, 21.503], [9.751, 3.713, 21.935], [4.595, 1.289, 17.699], [3.855, 2.95, 17.19], [1.0, 6.565, 19.925], [3.576, 6.894, 12.383], [5.753, 8.365, 14.219], [2.539, 10.213, 14.23], [2.626, 4.154, 16.806], [7.288, 8.883, 13.482], [9.904, 7.718, 16.976], [2.669, 7.411, 14.62], [8.648, 0.877, 14.567], [10.055, 10.364, 14.255], [9.688, 9.194, 15.815]]}, "structure_after_r2SCAN": {"cell_angstrom": [10.5, 10.5, 27.0], "elements": "Si O O Si O O Si O O O O O O O O O O O Si Si O Si O O O O Si Si O O Si O O Si Si O Si O Si Si O O O O Si Si O O O O O O O Si Si O O O Si Si Si O O Si O O O Si O O O Si O O O O Hf O O O O Hf O O O O Hf O O O O O O Hf O Hf O O Hf O O O O Hf Hf Hf Hf Hf O Hf Hf Hf Hf O Hf Hf Hf O Hf O O O O Hf O Hf O O O O O O O O O O Hf O O Hf O Hf O O O O O Al Al O O Al O Al", "tags": "0010011010001101100100001001101110110010011110000110110111001001011101011112112111121122221212222122122211212111212211221112211122121222112221121111111111", "positions_angstrom": [[9.808, 4.388, 5.86], [6.827, 3.411, 7.654], [9.342, 6.575, 11.887], [0.954, 9.727, 6.307], [6.502, 7.398, 5.311], [4.738, 6.563, 9.85], [2.937, 4.453, 8.929], [2.878, 5.903, 8.216], [8.529, 7.569, 9.618], [0.759, 0.532, 5.322], [5.803, 4.938, 5.863], [9.678, 7.114, 7.315], [4.995, 4.982, 12.165], [5.744, 1.629, 9.287], [9.866, 4.404, 7.474], [3.336, 8.528, 9.025], [8.101, 8.37, 14.598], [4.779, 7.23, 7.148], [6.358, 0.833, 6.295], [8.46, 0.206, 10.887], [8.28, 4.0, 5.466], [10.03, 7.358, 5.752], [0.396, 3.266, 5.367], [7.738, 0.859, 7.194], [6.341, 3.937, 10.256], [0.888, 8.255, 5.626], [6.811, 3.658, 6.057], [8.538, 7.779, 11.201], [1.844, 9.791, 10.867], [4.859, 0.7, 7.011], [0.054, 4.064, 8.92], [1.025, 5.094, 15.868], [5.107, 2.162, 11.71], [3.263, 0.778, 7.446], [5.798, 3.196, 8.89], [3.014, 4.744, 10.537], [3.914, 7.117, 8.491], [10.159, 9.804, 7.329], [5.494, 0.907, 10.725], [6.037, 6.415, 6.506], [4.265, 3.652, 8.472], [1.212, 5.73, 12.542], [6.877, 0.108, 10.97], [1.594, 3.671, 8.6], [4.054, 5.831, 11.122], [0.844, 1.93, 6.172], [7.196, 6.24, 7.665], [6.655, 10.052, 5.314], [10.175, 5.834, 5.185], [0.884, 1.72, 11.981], [0.106, 5.319, 9.994], [2.39, 1.992, 6.735], [9.116, 9.327, 11.475], [3.114, 9.878, 9.948], [7.415, 8.677, 5.708], [7.08, 7.838, 11.813], [9.954, 2.866, 9.849], [3.074, 0.739, 9.028], [9.21, 0.554, 7.841], [8.287, 7.394, 8.083], [10.119, 2.52, 11.448], [6.299, 2.237, 5.45], [8.869, 8.301, 5.064], [1.901, 7.133, 12.988], [10.222, 1.77, 7.372], [9.9, 3.961, 12.178], [9.653, -0.057, 17.928], [5.882, 3.605, 11.803], [7.6, 8.695, 7.351], [9.019, 0.386, 9.41], [2.43, 9.941, 6.975], [-0.096, 5.402, 11.623], [6.159, 5.409, 17.757], [6.294, 0.039, 17.803], [4.676, 7.753, 16.03], [6.2, 8.786, 21.468], [4.631, 6.619, 14.209], [4.579, 10.347, 15.827], [2.702, 8.789, 21.47], [8.772, 2.496, 14.868], [7.056, 7.998, 17.118], [1.116, 10.291, 12.701], [6.904, 3.447, 13.011], [4.446, 6.384, 19.465], [9.766, 5.19, 17.843], [8.868, 1.484, 11.826], [4.445, 2.386, 21.042], [9.698, 6.348, 21.426], [0.948, 9.108, 19.656], [2.698, 3.534, 21.479], [3.715, 5.293, 15.63], [6.196, 1.093, 21.412], [1.254, 2.599, 16.189], [2.699, 10.223, 19.936], [0.94, 1.138, 19.457], [6.2, 10.224, 19.94], [4.444, 1.133, 19.456], [0.865, 8.272, 12.72], [9.7, 10.228, 19.942], [9.7, 8.791, 21.474], [9.608, 2.436, 17.552], [4.449, 9.106, 19.65], [7.949, 1.137, 19.46], [4.45, 7.64, 21.046], [0.826, 0.911, 17.312], [7.992, 1.214, 17.404], [0.946, 2.386, 21.046], [9.999, 3.743, 16.143], [6.193, 3.534, 21.469], [0.877, 6.538, 17.301], [7.979, 6.332, 17.29], [6.952, 3.724, 14.985], [7.951, 7.64, 21.047], [2.514, 7.655, 17.261], [6.196, 4.974, 19.945], [2.697, 4.975, 19.952], [4.27, 6.274, 17.316], [8.331, 4.907, 15.801], [0.949, 7.642, 21.051], [9.696, 1.095, 21.417], [6.086, 5.462, 14.715], [2.737, 0.173, 17.671], [6.479, 2.337, 16.481], [9.698, 4.978, 19.953], [7.952, 6.386, 19.464], [2.837, 9.202, 15.72], [0.829, 9.749, 16.096], [7.037, 0.076, 13.664], [7.949, 3.86, 19.659], [7.952, 9.109, 19.654], [2.615, 5.066, 17.872], [2.699, 6.347, 21.423], [4.45, 10.195, 10.825], [2.694, 1.092, 21.407], [0.948, 3.861, 19.664], [6.202, 6.344, 21.417], [6.382, 9.202, 15.751], [8.272, -0.037, 15.878], [4.444, 3.857, 19.654], [7.946, 2.388, 21.046], [9.696, 3.537, 21.479], [4.593, 1.244, 17.259], [3.762, 2.833, 16.679], [0.944, 6.389, 19.469], [3.429, 6.901, 12.222], [5.579, 8.363, 13.942], [2.512, 10.161, 14.016], [2.54, 4.032, 16.312], [7.087, 8.871, 13.192], [9.804, 7.577, 16.568], [2.567, 7.399, 14.457], [8.521, 0.834, 14.185], [9.967, 10.345, 13.991], [9.584, 9.107, 15.453]]}, "run_times": ["melt and quench of 2 cells with the learned potential PET-MAD, 64 runs (154 atoms): 1,910 to 7,190 s each on 4 vCPUs (AMD EPYC, Intel Xeon).", "r²SCAN relaxation, 128 runs (154 atoms): 103 to 840 s each on 16 vCPUs (AMD EPYC, Intel Xeon).", "HSE06 single point, 4 runs (154 atoms): 361 to 595 s each on 16 vCPUs (AMD EPYC)."]}